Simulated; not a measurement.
{"what": "Modifying a surface, as before an etch: H replaced by F, on Si(100)-(2×1), with one H on each dimer atom", "coverage": "1 exchange in the cell, which is 0.8 per nm², or 1/8 for each (1×1) cell of the unreconstructed face", "series": "The coverage changes, through 1, 2, 4, 6 and 8 in the cell.", "method": "Plane-wave PAW DFT in our DFT code, with a smooth cutoff centred on 570 eV, a Γ-centred 3×3 mesh, a dipole correction, and Gaussian smearing of 0.02 eV, extrapolated to zero. Slabs and gases were relaxed in r²SCAN+rVV10. RPBE, rev-vdW-DF2 and HSE06 are single points on the r²SCAN+rVV10 structures and lattice, and of those only rev-vdW-DF2 has dispersion. The cell keeps the untreated lattice, so a modified layer can be strained. Energies have no zero-point, thermal or spin–orbit terms, and none is a barrier. Each slab's energy had a search for lower electronic states, spin-polarised ones included (a lighter one in HSE06). Each gas is the lowest of a few shapes, in each functional's own lowest spin, which needn't be the measured ground state.", "starting_surface": "H₂₄Si₅₆, over 118.2 Å². The slab was cut from the bulk crystal, with 7 atomic layers and an H-capped back. The lowest 2 layers and their H are held. This is the flat monohydride, whereas a wafer that was last cleaned in HF is rougher and richer in H.", "search": "Basin hopping with short anneals, on the learned potentials PET-MAD-XS and PET-MAD-S (1.6), which have no spin, tried 4,471 structures, with the added atoms on the surface, in its bonds and beneath it. The lowest structures on like materials and with other added elements were also tried here, first on a learned potential. The surface's own atoms could move, but none was added or lost beyond the exchange, which fixes only the net composition. A structure didn't count if a molecule had come off (but for a hydride that hydrogen bonds hold), if two like added atoms had bonded, if one lay among the held atoms, or if it stood over 6 Å above the starting top. DFT calculated 2 of them and relaxed 2, with PET-MAD-S choosing the optimiser's steps. The lowest in this cell needn't be the real surface's form, nor one that it can reach.", "known_errors": "This kind's check against measurements passed for structures, and missed for energies and levels. In r²SCAN+rVV10, 25 bond lengths of adatoms on metals, Si and Ge were off by a mean 1.3% (0.03 Å), and the commonest site was right in all 30 layers, though for I on Ni(100) the lowest structure was a rebuilt one, and not the measured overlayer. It overbound H, O, Cl and I on metals by a mean 12% of the bond to the free atom (0.41 eV in 14 cases, against a mark of 8%), and by 28% in the four with a halogen. On those 14, rev-vdW-DF2 erred by 12% and RPBE by 5%. They take the lowest calculated coverage, which can be below the measured one. In r²SCAN+rVV10, eight changes of a work function, ionisation energy or electron affinity were off by a mean 38% (0.51 eV, against a mark of 25%), and 11 of 12 measured signs were right. The largest error was 87% (2.6 eV), for O on diamond, where the search found a rebuilt layer that the real surface needn't have. No binding energy was checked on a semiconductor. Against nine measured enthalpies of reactions among main-group gases, the bare electronic energies were off by a mean 2% (0.16 eV) in r²SCAN+rVV10, 8% in RPBE, 5% in rev-vdW-DF2 and 2% in HSE06. Against four of tungsten's fluorides, which also lack spin–orbit coupling, r²SCAN+rVV10 overbound by a mean 7% (0.9 eV). Removal energies haven't been checked against measurements, and aren't etch rates. They can jump by several eV between coverages, with how well the hole heals. Of about 1,600 whose remaining atoms another calculation also reached, a fifth were over 10% lower with the rest in its lowest known form. RPBE's removal energies can be far below the others'. In one test each on Si, TiN and HfO₂, relaxing the slabs in RPBE at its own volume raised them by 1, 5 and 19% (up to 0.65 eV), which closed under a fifth of that difference. A second search, twice as hard and from another seed, ended over 0.05 eV a cell above or below the first in 3 of 78 plain overlayers, and in 33 of 76 rebuilt layers. Those 33 differed by a median 3% of the mean reaction energy (0.04 eV), and four by over 10%. On the same structures and one k-point, VASP differed from our DFT code by a mean 0.7% in both 173 reaction energies (0.01 eV) and 100 removal energies (0.03 eV).", "lowest_structure_in_r²SCAN+rVV10": "The added atoms lie on the surface, and break none of its back bonds.", "reaction_energies_eV (negative is downhill)": [{"reaction": "H(surface) + HF(g) → F(surface) + H₂(g)", "mean_from_the_starting_surface": {"r²SCAN+rVV10": -1.02, "RPBE": -0.85, "rev-vdW-DF2": -0.98, "HSE06": -0.83}, "methods_on_its_sign": "they agree"}, {"reaction": "H(surface) + 1/2 F₂(g) → F(surface) + 1/2 H₂(g)", "mean_from_the_starting_surface": {"r²SCAN+rVV10": -3.84, "RPBE": -3.55, "rev-vdW-DF2": -3.69, "HSE06": -3.74}, "methods_on_its_sign": "they agree"}], "taking_off_an_atom": {"about": "The energy to take one atom of the surface into the gas, alone or with ligands from within 5 Å. PET-MAD-S ranked up to 12 unlike atoms that have enough within that reach, mostly with only their own and the nearest others, and DFT relaxed what the easiest of those left behind. That had no further search, so each value is an upper bound on its reaction's energy in this cell. A lone atom was taken from a modified site. Bonds and moves are net changes, since a like atom can drop into the hole. Only these products were tried.", "from_this_surface": [{"leaves_as": "SiF(g)", "its_unpaired_electrons_in_r²SCAN+rVV10": 1, "energy_eV": {"r²SCAN+rVV10": 6.26, "RPBE": 5.33, "rev-vdW-DF2": 5.77, "HSE06": 6.17}, "methods_on_the_sign": "they agree", "bonds_cut": {"Si–Si": 3}, "its_ligands": "It had 1 of its 1 ligand already.", "atoms_tried": 6, "largest_move_of_the_rest_Å": 1.0, "with_the_rest_in_its_lowest_known_form": {"about": "Another calculation reached a lower structure of the remaining atoms, by taking SiI off the surface with H replaced by I (1 in the cell). Getting there from this one may take several hops, which weren't calculated.", "energy_eV": {"r²SCAN+rVV10": 6.1, "RPBE": 5.19, "rev-vdW-DF2": 5.6, "HSE06": 6.03}}}], "from_the_starting_surface": [{"leaves_as": "SiH(g)", "its_unpaired_electrons_in_r²SCAN+rVV10": 1, "energy_eV": {"r²SCAN+rVV10": 6.92, "RPBE": 6.04, "rev-vdW-DF2": 6.48, "HSE06": 6.86}, "methods_on_the_sign": "they agree", "bonds_cut": {"Si–Si": 3}, "its_ligands": "It had 1 of its 1 ligand already.", "atoms_tried": 3, "largest_move_of_the_rest_Å": 1.04, "with_the_rest_in_its_lowest_known_form": {"about": "Another calculation reached a lower structure of the remaining atoms, by taking SiI off the surface with H replaced by I (1 in the cell). Getting there from this one may take several hops, which weren't calculated.", "energy_eV": {"r²SCAN+rVV10": 6.76, "RPBE": 5.9, "rev-vdW-DF2": 6.31, "HSE06": 6.73}}}]}, "the_modified_layer": {"about": "All in r²SCAN+rVV10, as means over each group. For the surface's own atoms, two numbers are the values before and after the modification. Bonds are judged by distance. A back bond joins two of the starting surface's atoms, other than H and terminal groups, and counts as broken once it's 25% longer or another atom has gone into it. ICOHP (more negative for a stronger covalent bond, and not a bond energy) and the bond order ICOBI come from our DFT code's own, still provisional projection, and compare only between bonds of the same elements. Bader's charges are left out where their basins are in doubt. Löwdin's depend on the projection, and show only trends.", "added_atoms": [{"atoms": "1 F, bonded to 1 Si", "height_over_those_Å": 1.51, "Bader_charge_e": -0.88, "Löwdin_charge_e": -0.48, "F–Si": {"length_Å": 1.613, "ICOHP_eV": -7.95, "ICOBI": 0.65}}], "lowest_and_highest_added_atom_over_the_starting_top_Å": [0.08, 0.08], "mean_distance_to_the_nearest_like_added_atom_Å": {"F": 10.87}, "the_surface's_atoms": [{"atoms": "1 Si, bonded to 1 F of the added atoms", "rise_Å": -0.03, "Bader_charge_e": [0.68, 0.81], "change_of_Löwdin_charge_e": 0.55, "back_bonds_an_atom": {"before": 3.0, "kept": 3.0}, "kept_back_bonds": {"to": "Si", "length_Å": [2.373, 2.374], "ICOHP_eV": [-5.35, -5.48], "ICOBI": [0.934, 0.896]}}], "broken_back_bonds_in_the_cell": 0}, "levels_eV": {"about": "The edges are the highest filled and lowest empty levels on the mesh, from the vacuum over the top face. The whole slab's are often states of its untreated back, so the upper half's take only levels with a third or more of their weight above about the starting slab's middle, and can jump by 1 eV or more as a level crosses that share. They are a thin slab's, which may be surface states, and aren't the bulk's ionisation energy or electron affinity.", "edges": {"r²SCAN+rVV10": {"before": {"whole_slab": [-5.22, -3.77], "upper_half": [-5.22, -3.77]}, "after": {"whole_slab": [-5.4, -3.98], "upper_half": [-5.4, -3.98]}}, "HSE06": {"before": {"whole_slab": [-5.46, -3.59], "upper_half": [-5.46, -3.59]}, "after": {"whole_slab": [-5.65, -3.81], "upper_half": [-5.65, -3.81]}}}, "rise_of_the_vacuum_level_over_the_held_atoms'_potential": {"r²SCAN+rVV10": 0.19, "RPBE": 0.18, "rev-vdW-DF2": 0.19, "HSE06": 0.21}}, "other_structures": {"others_that_r²SCAN+rVV10_relaxed_to_within_0.01_to_0.2_eV_a_cell": 0, "some_with_other_sites_or_bonds (which needn't be the next lowest)": [{"r²SCAN+rVV10_energy_above_this_one_eV_a_cell": 0.55, "added_atoms": "1 F bonded to 1 Si. Broken bonds of the surface's own: 2. New ones: 2."}]}, "structure": {"about": "Relaxed in r²SCAN+rVV10, in Cartesian Å, and without its 52 deepest atoms.", "cell": [[10.872, 0.0, 0.0], [0.0, 10.872, 0.0], [0.0, 0.0, 30.0]], "added": ["F 8.04 5.55 12.42"], "others": ["H 5.57 8.02 12.35", "H 8.28 10.75 12.34", "H 2.84 5.31 12.34", "H 0.13 2.59 12.34", "H 5.30 2.85 12.34", "H 10.74 8.28 12.34", "H 2.59 0.13 12.34", "Si 4.92 3.23 10.95", "Si 10.36 8.67 10.95", "Si 0.50 2.21 10.95", "Si 3.22 4.93 10.95", "Si 8.66 10.37 10.95", "Si 2.21 0.51 10.94", "Si 5.93 7.66 10.94", "Si 7.64 5.95 10.92", "Si 6.87 9.44 9.73", "Si 4.15 6.72 9.73", "Si 4.00 1.44 9.72", "Si 1.28 9.59 9.72", "Si 9.59 1.28 9.72", "Si 1.44 4.00 9.72", "Si 6.72 4.14 9.72", "Si 9.44 6.87 9.72", "Si 2.71 8.16 8.48", "Si 5.43 0.01 8.48", "Si 8.15 2.71 8.48", "Si 0.00 5.44 8.48"]}, "run_times": ["r²SCAN+rVV10 relaxation of the starting surface in our DFT code, with other functionals' single points (80 atoms): 309 s on 16 vCPUs (AMD EPYC).", "r²SCAN+rVV10 relaxations of a gas in our DFT code, with other functionals' single points, 5 runs (2 atoms): 29 to 1,851 s each on 8 vCPUs (AMD EPYC).", "relaxations with the treatment undone, on the learned potential PET-MAD-S (1.6): 96 s on 16 vCPUs (AMD EPYC).", "r²SCAN+rVV10 relaxations of the surfaces that products leave behind, in our DFT code, with other functionals' single points, 2 runs (78 atoms): 731 to 1,465 s each on 16 vCPUs (AMD EPYC, Intel Xeon).", "HSE06 single points in our DFT code, from r²SCAN+rVV10's states, 2 runs (80 atoms): 49 to 50 s each on one H200.", "a look for atoms to remove, on the learned potential PET-MAD-S (1.6), 2 runs: 27 to 29 s each on 16 vCPUs (AMD EPYC).", "basin hopping on the learned potentials PET-MAD-XS and PET-MAD-S (1.6), 2 runs (80 atoms): 780 to 857 s each on 16 vCPUs (AMD EPYC, Intel Xeon).", "r²SCAN+rVV10 relaxations of a coverage's candidates in our DFT code, with other functionals' single points (80 atoms): 645 s on 16 vCPUs (AMD EPYC).", "relaxations with a learned potential, and not DFT, 2 runs (80 atoms): 1 s each on one shared H100."]}